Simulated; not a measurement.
{"formula": "Na2Si2O5", "space_group": "P2_1/c", "property": "large polarons", "method": {"name": "r²SCAN, by Fröhlich's model and Feynman's solution of it, from the band masses, the Born charges and the vibrations at Γ", "program": "dft", "known_error": "In our tests on six simple semiconductors and halides, the electrons' coupling lay within 20% of the value that follows from measurements in five (listed by Devreese, arXiv:cond-mat/0004497) and was half of it in CuCl (whose measured phonon we took from memory), and holes, edges of d or f bands and compounds of Pb, Bi or Po weren't tested."}, "notes": ["Masses are in electron masses, at the polar phonons' energy from each band edge, and α is the Fröhlich coupling. The model leaves out short-range forces, which can trap a carrier whatever its α.", "Here k is in the reciprocal vectors of the cell that is given.", "The remaining notes are on the crystal's structure and ground state.", "The gap in r²SCAN is typically 20 to 30% too narrow, by our tests."], "caution": "Some of these results are doubtful; see the notes after them.", "structure": {"cell": {"a": 8.109, "b": 4.835, "c": 12.255, "beta": 104.01}, "sites": [["Na", "4e", 0.1204, 0.2467, 0.0565], ["Na", "4e", 0.363, 0.7246, 0.5275], ["Si", "4e", 0.0975, 0.7031, 0.2232], ["Si", "4e", 0.4728, 0.6817, 0.8183], ["O", "4e", 0.0485, 0.1252, 0.7326], ["O", "4e", 0.1103, 0.7323, 0.5986], ["O", "4e", 0.2743, 0.7457, 0.8202], ["O", "4e", 0.4055, 0.244, 0.5629], ["O", "4e", 0.4837, 0.1469, 0.2865]], "relaxed_in": "r²SCAN", "starting_structure": "a measured one from the Crystallography Open Database"}, "values": {"electron_frohlich_coupling": 2.44, "electron_polaron_binding_meV": 173, "electron_polaron_mass_m_e": 0.81, "hole_frohlich_coupling": null, "hole_polaron_binding_meV": null, "hole_polaron_mass_m_e": null, "mean_longitudinal_polar_phonon_meV": 69}, "ground_state": {"method": "r²SCAN", "program": "dft", "energy_above_hull_meV_per_atom": 0, "magnetic_order": "none"}, "notes_on_the_results": {"notes": ["ε∞ is 2.30 and ε₀ is 4.98, and 1/ε∞ − 1/ε₀, as a mean over directions, is 0.232. The longitudinal polar modes that screen most lie between 28 and 142 meV. One mean stands for them only roughly.", "Electrons, at Γ: the conductivity mass is 0.50, and α uses ⟨√m⟩² = 0.50. Summed over the polar modes, α is 2.44, and with a mean phonon of 69 meV the length √(ħ/2mω) is 10.5 Å. The polaron is bound by 173 meV, and its mass is 0.81.", "Holes, at the zone-boundary point k = (0.5, 0.5, 0): the conductivity mass is 9.6, and α uses ⟨√m⟩² = 13, over 2 bands. Summed over the polar modes, α is 12.66, and with a mean phonon of 69 meV the length √(ħ/2mω) is 2.0 Å. The polaron is bound by 1370 meV, and its mass is 9600. With the band's anisotropy, the coupling is taken to add to the polaron's mass as α = 15.79 would in a round band. The bands' mixing, which is left out, would make the polaron heavier. By direction and band, the masses run from about 2.6 to 67 or more, so one mass stands for them only roughly. The polaron's binding and mass are unsure, since so strongly coupled a carrier may well trap itself and hop, which a large polaron's model doesn't describe. None of these numbers for the holes counts as a value, since in r²SCAN another valley at Γ, or a flat stretch of the band, lies within 0.05 eV of their edge, and the model leaves that out."]}, "run_times": {"this_property": ["r²SCAN DFPT Γ-point phonons, permittivity and Born charges with their ground state (36 atoms, 24 k-points, further k-points of its own for the field's response): 1.8 min on 16 vCPUs (Intel Xeon).", "r²SCAN single point with band energies, 4 runs (36 atoms, 24 k-points): from 5 s (bands at 5 k-points) to 59 s (bands at 105 k-points) on 16 vCPUs, summing to 2.0 min.", "Together these used 61 vCPU-minutes."]}}